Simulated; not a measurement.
{"material": "amorphous SiO₂/largely crystalline HfO₂ with an oxide layer of Sr, at 3.6×10¹⁴ cations/cm²", "family": "thinner and thicker dipole layers between amorphous silica and largely crystalline hafnia", "design": {"dopant": "Sr", "codopant": null, "share": 50, "cations": 4}, "added_cations_1e14_per_cm2": {"Sr": 3.63}, "method": "Learned potentials made this structure. NEP89 quenched the two films, and PET-MAD relaxed them, and then, with every mass set to 25 u, melted the middle of the stack at 5000 K, held it at 3200 K for 4.5 ps, cooled it to 1400 K in 9 ps and then to 100 K, and relaxed it. r²SCAN at 500 eV (PAW, Γ point, dipole correction) then relaxed it for up to 12 steps, towards 0.12 eV/Å. Atoms tagged 0 stayed where the potentials put them, and those tagged 2 moved as one body. The undoped stacks' and crystalline oxides' values were calculated beforehand in the DFT code, with the same PAW files. A threshold shift is the vacuum step of a blank, which is the same stack with a layer of HfO₂, less this stack's. The blank's layer has as many cations as this one. What HSE06 adds to the blank is taken from a blank with eight. No cell was tested for whether bonds still join the silica to the hafnia.", "check_against_measurements": "At this dose the method failed its check. With La, Al and Y, mean shifts from the blank were 0.165 V off, where predicting no shift gives 0.166, though the three came out in the measured order. From the stack with no layer, which wasn't the check's zero, they were 0.05 V off. The measured values were interpolated or scaled from other doses, and the other elements and quantities are unchecked at this one. Measured with Sr alone, in other stacks: the most negative of five caps of unknown dose (Kirsch et al., Applied Physics Letters, 2008), whose shifts were 0.25 to 0.6 V in size (Sivasubramani et al., VLSI Symposium 2007).", "limits": "There is no silicon channel, gate metal or fixed charge, and the layer was put at the interface by hand. The potentials have no explicit long-range electrostatics. PET-MAD's energies favour large dipoles more than r²SCAN's do, so it probably exaggerates differences between layers. The slab's free faces can set its gap. The melt's height is fixed by an assumed volume for each oxide, which the added thickness mostly repeats.", "note": "This is one small glass. Its step scatters from glass to glass by 0.6 to 1.2 V, depending on the layer, so only the mean of many is a prediction. A state's shares are as the DFT code divides it among the atoms, and another division would give other shares.", "zero_of_the_shifts": "The blank only adds HfO₂ to HfO₂, which should shift nothing, yet its vacuum step lies 0.21 ± 0.05 V from that of the stack with no layer, for an unknown cause. So the zero of these shifts is unsure by about that much, and those from the blank were mostly more negative than the measured ones.", "threshold_shift_of_all_cells_V": {"mean": -0.639, "standard_error": 0.076, "cells": 128, "mean_from_the_stack_with_no_layer": -0.425}, "r2SCAN": {"vacuum_step_hafnia_less_silica_eV": -0.639, "slab_gap_eV": 4.325, "highest_filled_state_shares": {"Si": 0.05, "O": 0.94, "Hf": 0.0, "Sr": 0.01}, "lowest_empty_state_shares": {"Si": 0.0, "O": 0.39, "Hf": 0.61, "Sr": 0.0}, "threshold_shift_V": -0.696, "largest_force_left_eV_per_angstrom": 0.113, "dopants": {"Sr": {"effective_coordination_number": 5.1, "oxygen_bond_angstrom": 2.489, "share_of_its_oxygens_on_Si": 0.65, "share_of_its_oxygens_on_Hf": 0.47}}, "Si_O_Si_bridges": 43, "oxygens_on_one_Si": 10, "O_O_bonds": 0}, "structure_from_the_learned_potentials": {"cell_angstrom": [10.5, 10.5, 28.0], "elements": "Si O O Si Si O O O O Si O O O Si O Si O Si O O O O Si O Si Si Si Si O O Si O O O Si Si Si Si O O O O Si O O O Si O O O O O O O O Si O O O O O O O O O Si O Si O Si O Si O O O Hf O O Hf O Hf Hf Hf O O Hf Hf O Hf O O O Hf O Hf O O O O O Hf Hf O O Hf O Hf O O O O O O Hf Hf O O Hf O O O O O Hf O Hf O O O Hf O Hf O O O Hf Hf O O Hf O O O O Sr O Sr O O O Sr Sr", "tags": "01111010111010101101110001110011001101001000010100111111110111100010000121221121212121122221121111212221221111211112212212112222221221121211212111111111", "positions_angstrom": [[6.169, 8.598, 8.532], [1.282, 10.332, 10.914], [9.65, 3.136, 9.765], [10.21, 9.928, 10.767], [9.246, 3.246, 13.927], [3.147, 6.063, 6.773], [4.462, 3.359, 11.755], [7.966, 6.501, 6.03], [5.463, 8.07, 9.903], [7.954, 6.402, 11.816], [2.551, 2.185, 15.312], [3.481, 0.656, 8.193], [8.618, 6.467, 13.248], [1.668, 5.991, 7.463], [6.32, 6.568, 11.979], [1.436, 3.488, 6.164], [2.458, 9.384, 13.082], [2.019, 0.212, 12.258], [7.749, 8.847, 8.724], [2.149, 3.584, 13.047], [5.199, 1.28, 10.196], [2.853, 5.28, 11.225], [9.06, 3.06, 6.51], [9.16, 4.525, 7.154], [2.323, 1.757, 8.38], [9.612, 4.223, 10.949], [7.229, 1.491, 15.087], [1.65, 6.134, 10.518], [2.502, 4.258, 5.151], [5.231, 5.897, 5.373], [8.928, 7.96, 9.344], [8.19, 4.978, 11.022], [0.892, 1.212, 8.902], [1.892, 6.64, 8.943], [5.432, 7.894, 11.538], [1.578, 2.46, 14.07], [6.396, 6.218, 6.517], [2.502, 7.796, 12.703], [6.425, 4.864, 7.454], [9.197, 1.808, 7.543], [1.442, 7.4, 11.542], [5.918, 7.503, 7.373], [6.14, 3.351, 6.877], [2.119, 2.193, 6.828], [5.834, 2.175, 7.947], [2.953, 2.615, 9.662], [3.899, 4.96, 5.8], [5.83, 9.214, 12.298], [10.445, 3.09, 5.569], [4.702, 3.563, 6.128], [2.254, 7.091, 14.144], [3.373, 1.018, 11.911], [0.298, 5.264, 10.607], [0.139, 2.87, 14.702], [3.956, 7.511, 12.098], [3.959, 2.112, 10.87], [6.738, 0.111, 14.516], [9.242, 0.624, 10.047], [7.493, 2.953, 5.995], [4.198, 5.107, 13.762], [8.386, 7.528, 10.774], [10.262, 8.809, 9.577], [1.186, 1.127, 13.255], [9.209, 6.753, 8.361], [0.376, 6.528, 6.542], [5.028, 0.92, 8.611], [9.537, 9.677, 12.15], [9.854, 1.72, 9.025], [5.696, 10.062, 8.111], [9.309, 6.097, 6.912], [1.32, 4.409, 7.524], [3.443, 4.416, 12.498], [7.347, 10.171, 21.031], [7.441, 6.684, 17.024], [2.094, 2.436, 22.797], [5.598, 3.807, 21.322], [7.35, 3.854, 17.425], [1.983, 4.848, 15.767], [3.849, 6.391, 22.424], [3.547, 6.947, 17.448], [2.097, 3.806, 21.324], [5.574, 8.012, 17.341], [9.097, 9.057, 21.324], [7.303, 9.232, 17.319], [5.6, 5.245, 22.848], [7.356, 0.014, 18.839], [0.164, 5.451, 18.708], [7.346, 7.645, 20.84], [0.349, 6.392, 22.424], [0.344, 7.644, 20.84], [9.097, 7.687, 22.798], [5.683, 6.63, 18.875], [3.46, 6.081, 15.492], [5.599, 10.496, 22.847], [2.046, 3.193, 16.98], [4.221, 4.516, 16.966], [9.116, 4.066, 19.224], [8.242, 1.474, 16.343], [2.094, 7.686, 22.8], [3.556, 2.039, 17.844], [2.096, 9.056, 21.326], [7.349, 6.392, 22.424], [3.842, 7.644, 20.841], [10.303, 9.469, 17.077], [0.348, 1.143, 22.422], [0.347, 10.17, 21.034], [0.262, 0.044, 18.595], [5.511, 4.128, 19.197], [2.144, 9.934, 19.118], [8.107, 2.093, 13.781], [0.344, 2.394, 20.838], [4.366, 9.679, 16.974], [8.988, 1.23, 18.896], [9.189, 2.734, 17.561], [7.336, 5.409, 18.727], [9.097, 10.495, 22.848], [3.841, 2.394, 20.838], [5.48, 2.928, 17.372], [0.349, 4.921, 21.035], [2.098, 10.494, 22.848], [0.673, 1.765, 17.618], [5.595, 2.437, 22.793], [2.107, 4.588, 18.995], [3.972, 5.531, 18.796], [2.1, 5.244, 22.849], [3.848, 1.143, 22.422], [9.095, 2.437, 22.794], [3.848, 4.92, 21.034], [5.595, 7.686, 22.796], [9.098, 3.808, 21.322], [8.665, 4.36, 14.881], [7.348, 1.143, 22.421], [3.847, 10.17, 21.034], [9.091, 9.237, 19.268], [5.892, 1.295, 18.468], [5.597, 9.058, 21.323], [3.98, 0.168, 18.611], [7.343, 2.396, 20.837], [5.551, 9.358, 19.242], [9.028, 7.99, 17.632], [9.099, 5.246, 22.848], [8.976, 6.542, 19.124], [7.348, 4.923, 21.032], [0.104, 4.144, 17.218], [0.0, 5.991, 14.88], [9.788, 3.544, 12.412], [7.518, 0.298, 12.116], [5.963, 2.457, 15.494], [0.11, 6.784, 17.214], [5.166, 7.37, 15.448], [6.7, 5.629, 14.551], [4.642, 9.716, 14.451]]}, "structure_after_r2SCAN": {"cell_angstrom": [10.5, 10.5, 28.0], "elements": "Si O O Si Si O O O O Si O O O Si O Si O Si O O O O Si O Si Si Si Si O O Si O O O Si Si Si Si O O O O Si O O O Si O O O O O O O O Si O O O O O O O O O Si O Si O Si O Si O O O Hf O O Hf O Hf Hf Hf O O Hf Hf O Hf O O O Hf O Hf O O O O O Hf Hf O O Hf O Hf O O O O O O Hf Hf O O Hf O O O O O Hf O Hf O O O Hf O Hf O O O Hf Hf O O Hf O O O O Sr O Sr O O O Sr Sr", "tags": "01111010111010101101110001110011001101001000010100111111110111100010000121221121212121122221121111212221221111211112212212112222221221121211212111111111", "positions_angstrom": [[6.169, 8.598, 8.532], [1.314, 10.336, 10.84], [9.638, 3.134, 9.767], [10.244, 9.91, 10.738], [9.183, 3.341, 13.89], [3.147, 6.063, 6.773], [4.439, 3.428, 11.725], [7.966, 6.501, 6.03], [5.42, 8.087, 9.871], [7.841, 6.384, 11.758], [2.459, 2.254, 15.231], [3.481, 0.656, 8.193], [8.471, 6.442, 13.203], [1.668, 5.991, 7.463], [6.214, 6.559, 11.897], [1.436, 3.488, 6.164], [2.385, 9.468, 13.041], [1.975, 0.287, 12.201], [7.749, 8.847, 8.724], [2.098, 3.631, 12.969], [5.174, 1.301, 10.194], [2.812, 5.341, 11.203], [9.06, 3.06, 6.51], [9.16, 4.525, 7.154], [2.323, 1.757, 8.38], [9.566, 4.27, 10.902], [7.065, 1.691, 14.965], [1.604, 6.171, 10.5], [2.502, 4.258, 5.151], [5.231, 5.897, 5.373], [8.918, 7.955, 9.346], [8.12, 4.987, 10.93], [0.892, 1.212, 8.902], [1.892, 6.64, 8.943], [5.378, 7.924, 11.5], [1.498, 2.518, 13.984], [6.396, 6.218, 6.517], [2.422, 7.888, 12.63], [6.425, 4.864, 7.454], [9.197, 1.808, 7.543], [1.368, 7.456, 11.483], [5.918, 7.503, 7.373], [6.14, 3.351, 6.877], [2.119, 2.193, 6.828], [5.834, 2.175, 7.947], [2.944, 2.641, 9.642], [3.899, 4.96, 5.8], [5.845, 9.22, 12.261], [10.445, 3.09, 5.569], [4.702, 3.563, 6.128], [2.138, 7.18, 14.048], [3.348, 1.091, 11.918], [0.245, 5.313, 10.559], [0.062, 2.898, 14.646], [3.875, 7.62, 12.025], [3.952, 2.162, 10.859], [6.598, 0.3, 14.404], [9.263, 0.616, 10.055], [7.493, 2.953, 5.995], [4.129, 5.206, 13.712], [8.358, 7.531, 10.772], [10.257, 8.8, 9.547], [1.079, 1.213, 13.13], [9.209, 6.753, 8.361], [0.376, 6.528, 6.542], [5.028, 0.92, 8.611], [9.622, 9.625, 12.139], [9.854, 1.72, 9.025], [5.696, 10.062, 8.111], [9.309, 6.097, 6.912], [1.32, 4.409, 7.524], [3.403, 4.473, 12.467], [7.18, 10.45, 20.875], [7.312, 6.882, 16.879], [1.927, 2.714, 22.64], [5.431, 4.085, 21.165], [7.175, 4.098, 17.261], [1.864, 4.968, 15.601], [3.682, 6.669, 22.268], [3.362, 7.149, 17.321], [1.93, 4.084, 21.167], [5.414, 8.238, 17.216], [8.93, 9.336, 21.168], [7.14, 9.435, 17.176], [5.433, 5.524, 22.691], [7.206, 0.253, 18.672], [0.018, 5.677, 18.563], [7.179, 7.924, 20.684], [0.182, 6.671, 22.268], [0.178, 7.923, 20.683], [8.93, 7.965, 22.641], [5.528, 6.86, 18.732], [3.347, 6.224, 15.407], [5.432, 10.774, 22.69], [1.873, 3.35, 16.84], [4.119, 4.751, 16.824], [8.944, 4.312, 19.058], [8.035, 1.661, 16.251], [1.928, 7.964, 22.643], [3.405, 2.279, 17.733], [1.93, 9.335, 21.169], [7.182, 6.67, 22.267], [3.675, 7.923, 20.684], [10.164, 9.698, 16.941], [0.181, 1.421, 22.265], [0.18, 10.448, 20.877], [0.087, 0.285, 18.45], [5.364, 4.355, 19.048], [1.977, 10.184, 18.976], [7.998, 2.247, 13.672], [0.177, 2.672, 20.681], [4.195, 9.894, 16.836], [8.816, 1.49, 18.745], [9.019, 2.986, 17.393], [7.189, 5.647, 18.58], [8.93, 10.774, 22.691], [3.674, 2.672, 20.682], [5.329, 3.138, 17.236], [0.182, 5.2, 20.878], [1.931, 10.773, 22.692], [0.485, 1.98, 17.456], [5.428, 2.715, 22.636], [1.954, 4.807, 18.859], [3.82, 5.751, 18.66], [1.933, 5.522, 22.693], [3.681, 1.421, 22.266], [8.928, 2.715, 22.637], [3.681, 5.199, 20.878], [5.428, 7.965, 22.639], [8.931, 4.086, 21.165], [8.627, 4.414, 14.911], [7.181, 1.422, 22.264], [3.68, 10.448, 20.878], [8.928, 9.488, 19.111], [5.727, 1.516, 18.324], [5.43, 9.336, 21.167], [3.816, 0.394, 18.469], [7.176, 2.675, 20.681], [5.391, 9.597, 19.087], [8.89, 8.218, 17.49], [8.932, 5.524, 22.691], [8.831, 6.789, 18.984], [7.182, 5.201, 20.875], [-0.035, 4.378, 17.08], [-0.118, 6.158, 14.784], [9.754, 3.681, 12.4], [7.582, 0.255, 12.145], [5.812, 2.684, 15.333], [-0.021, 7.009, 17.082], [5.029, 7.542, 15.336], [6.615, 5.681, 14.615], [4.535, 9.863, 14.334]]}, "run_times": ["melt and quench of 2 cells with the learned potential PET-MAD, 64 runs (152 atoms): 2,214 to 6,472 s each on 4 vCPUs (AMD EPYC, Intel Xeon).", "r²SCAN relaxation, 128 runs (152 atoms): 79 to 532 s each on 16 vCPUs (AMD EPYC, Intel Xeon).", "HSE06 single point, 4 runs (152 atoms): 392 to 471 s each on 16 vCPUs (AMD EPYC)."]}